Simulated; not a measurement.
{"material": "amorphous SiO₂/largely crystalline HfO₂ with an oxide layer of 50% Ga and 50% Nb", "family": "dipole layers between amorphous silica and largely crystalline hafnia", "design": {"dopant": "Ga", "codopant": "Nb", "share": 50}, "added_cations_1e14_per_cm2": {"Ga": 3.63, "Nb": 3.63}, "method": "Learned potentials made this structure. NEP89 quenched the two films, and PET-MAD relaxed them, and then, with every mass set to 25 u, melted the middle of the stack at 5000 K, held it at 3200 K for 4.5 ps, cooled it to 1400 K in 9 ps and then to 100 K, and relaxed it. r²SCAN at 500 eV (PAW, Γ point, dipole correction) then relaxed it for up to 12 steps, towards 0.12 eV/Å. Atoms tagged 0 stayed where the potentials put them, and those tagged 2 moved as one body. The undoped stacks' and crystalline oxides' values were calculated beforehand in the DFT code, with the same PAW files. A threshold shift is the vacuum step of a blank, which is the same stack with a layer of HfO₂, less this stack's.", "check_against_measurements": "This method missed its check: for six elements, differences between mean shifts were 0.32 V off, where 0.25 was allowed and predicting no change gives 0.44. That supports a large change's direction, and not its size. The other quantities are unchecked. No measured shift was compared for Ga. No measured shift was compared for Nb.", "limits": "There is no silicon channel, gate metal or fixed charge, and the layer was put at the interface by hand. The potentials have no explicit long-range electrostatics. PET-MAD's energies favour large dipoles more than r²SCAN's do, so it probably exaggerates differences between layers. The slab's free faces can set its gap. The melt's height is fixed by an assumed volume for each oxide, which the added thickness mostly repeats.", "note": "This is one small glass. Its step scatters from glass to glass by 0.6 to 1.2 V, depending on the layer, so only the mean of many is a prediction. A state's shares are as the DFT code divides it among the atoms, and another division would give other shares.", "zero_of_the_shifts": "The blank only adds HfO₂ to HfO₂, which should shift nothing, yet its vacuum step lies 0.26 ± 0.05 V from that of the stack with no layer, for an unknown cause. So the zero of these shifts is unsure by about that much, and those from the blank were mostly more negative than the measured ones. This layer's mean shift is negative from the blank and positive from the stack with no layer, so the calculation doesn't show which way it moves a threshold.", "threshold_shift_of_all_cells_V": {"mean": -0.053, "standard_error": 0.07, "cells": 127, "mean_from_the_stack_with_no_layer": 0.209}, "r2SCAN": {"vacuum_step_hafnia_less_silica_eV": -0.269, "slab_gap_eV": 3.37, "highest_filled_state_shares": {"O": 0.95, "Si": 0.0, "Hf": 0.05, "Nb": 0.0, "Ga": 0.0}, "lowest_empty_state_shares": {"O": 0.31, "Si": 0.0, "Hf": 0.03, "Nb": 0.64, "Ga": 0.01}, "threshold_shift_V": -1.408, "largest_force_left_eV_per_angstrom": 0.046, "dopants": {"Ga": {"effective_coordination_number": 4.04, "oxygen_bond_angstrom": 1.858, "share_of_its_oxygens_on_Si": 0.46, "share_of_its_oxygens_on_Hf": 0.54}, "Nb": {"effective_coordination_number": 4.81, "oxygen_bond_angstrom": 1.935, "share_of_its_oxygens_on_Si": 0.06, "share_of_its_oxygens_on_Hf": 0.72}}, "Si_O_Si_bridges": 44, "oxygens_on_one_Si": 8, "O_O_bonds": 0}, "structure_from_the_learned_potentials": {"cell_angstrom": [10.5, 10.5, 29.0], "elements": "O O O O Si O O Si Si Si O O Si O O O O Si Si O O O O O Si Si O Si O O O O O Si Si Si O Si Si Si Si O O O O O O Si O O O O O O O O O O Si Si Si O O Si O O Si O O O Si O O O Hf O O Hf O O O Hf O O Hf O Hf Hf O O O O Hf Hf Hf O O O Hf Hf O O O O O O O Hf Hf Hf Hf O O Hf Hf O O O O Hf O O Hf Hf O Hf O Hf O O O Hf O O O O O O Hf O O O O O O Nb O O Ga O O O O O O Ga O Ga Nb O O Nb Nb Ga O O O O", "tags": "010010111110011101101110100110101000000001110010011010100001000001101110212112121222212221121112211222222211111112221111121121121212121222221211111111111111111111111111", "positions_angstrom": [[6.782, 2.084, 7.329], [0.807, 10.465, 17.14], [2.41, 1.189, 8.126], [6.141, 0.869, 5.09], [0.624, 7.847, 11.597], [6.708, 7.78, 6.358], [4.785, 7.466, 11.821], [8.994, 2.31, 10.84], [10.077, 4.572, 9.459], [6.224, 8.07, 11.371], [2.549, 2.887, 11.956], [4.824, 8.987, 5.21], [7.979, 6.825, 6.776], [5.07, 3.557, 12.482], [4.399, 6.278, 9.7], [10.016, 8.155, 10.386], [10.348, 5.186, 8.011], [2.494, 0.416, 9.543], [8.807, 7.25, 9.73], [9.706, 1.882, 7.732], [1.367, 1.221, 10.353], [6.771, 8.519, 12.838], [9.365, 5.8, 10.189], [5.014, 4.557, 7.526], [5.37, 0.311, 10.755], [10.426, 5.354, 6.396], [1.465, 5.712, 5.944], [1.253, 2.662, 11.049], [2.152, 9.39, 9.152], [2.702, 5.34, 8.222], [0.959, 3.945, 10.077], [10.083, 3.88, 5.839], [8.965, 3.409, 9.676], [9.359, 0.531, 8.566], [7.016, 2.098, 5.716], [4.957, 0.007, 5.818], [5.346, 5.989, 5.268], [6.513, 0.741, 8.186], [1.21, 9.049, 7.85], [5.143, 7.518, 5.878], [9.977, 2.309, 6.185], [7.376, 7.314, 10.53], [8.926, 0.042, 13.1], [10.331, 2.49, 11.838], [9.336, 6.486, 5.9], [7.905, 10.429, 8.205], [6.11, 1.259, 9.673], [2.366, 6.455, 7.095], [0.948, 1.643, 5.85], [3.797, 0.463, 10.49], [7.916, 2.526, 11.977], [7.331, 5.355, 6.965], [0.736, 9.27, 12.379], [8.602, 1.874, 5.376], [4.09, 3.71, 9.954], [1.222, 7.476, 7.64], [6.362, 3.542, 5.316], [3.753, 7.246, 6.741], [2.174, 0.802, 6.53], [3.571, 6.694, 11.072], [5.979, 4.816, 6.246], [10.334, 9.829, 8.125], [5.356, 10.391, 7.415], [4.13, 4.898, 8.843], [1.809, 9.721, 6.502], [2.128, 7.449, 11.031], [3.795, 3.858, 11.583], [3.577, 0.885, 5.71], [9.185, 0.876, 10.139], [3.27, 5.341, 11.89], [10.402, 9.914, 13.614], [8.545, 7.534, 8.096], [7.607, 5.606, 22.084], [5.056, 4.496, 18.728], [2.355, 6.725, 22.381], [2.218, 7.015, 20.202], [8.131, 6.558, 14.261], [9.357, 1.473, 22.382], [9.151, 9.25, 19.647], [7.604, 8.132, 21.892], [2.997, 5.961, 17.571], [4.105, 4.141, 23.481], [4.097, 2.884, 21.898], [5.855, 8.097, 23.844], [2.354, 1.476, 22.382], [5.85, 6.734, 20.331], [5.857, 6.723, 22.376], [4.104, 9.39, 23.479], [2.358, 5.291, 23.91], [0.656, 2.001, 18.45], [8.025, 1.632, 18.159], [0.602, 8.131, 21.894], [7.403, 8.064, 19.709], [0.885, 3.435, 19.778], [4.145, 2.794, 19.629], [5.858, 5.289, 23.904], [0.603, 2.882, 21.9], [4.918, 7.231, 18.177], [9.671, 0.465, 18.612], [5.856, 1.474, 22.38], [9.356, 2.846, 23.852], [2.353, 8.098, 23.85], [5.855, 0.038, 23.907], [2.356, 0.04, 23.908], [4.105, 0.359, 22.088], [7.605, 2.882, 21.896], [1.3, 5.539, 14.978], [7.41, 2.794, 16.398], [7.805, 2.848, 19.764], [9.259, 5.58, 18.38], [6.664, 10.211, 17.012], [7.679, 4.223, 18.06], [6.466, 9.514, 18.854], [0.605, 9.387, 23.479], [7.606, 9.386, 23.477], [9.356, 0.036, 23.909], [7.256, 1.756, 14.292], [3.058, 9.31, 18.205], [2.751, 4.31, 19.902], [9.413, 2.117, 13.892], [9.375, 6.802, 20.116], [7.606, 0.357, 22.09], [3.913, 6.081, 19.562], [6.101, 5.627, 17.299], [9.354, 8.095, 23.847], [0.489, 8.173, 19.814], [5.435, 6.986, 15.735], [7.607, 4.14, 23.477], [5.933, 2.058, 20.192], [9.354, 5.289, 23.906], [0.692, 4.937, 18.227], [0.606, 4.138, 23.483], [9.437, 4.142, 19.884], [5.854, 2.849, 23.848], [4.809, 9.571, 16.262], [0.606, 0.355, 22.089], [0.607, 5.604, 22.09], [2.354, 2.848, 23.854], [9.357, 6.723, 22.377], [4.097, 8.134, 21.894], [9.268, 1.569, 20.32], [4.104, 5.608, 22.089], [6.014, 1.47, 16.634], [7.076, 9.378, 15.138], [5.831, 0.649, 12.306], [9.866, 5.877, 14.257], [9.74, 5.857, 16.303], [6.394, 4.386, 15.822], [6.319, 2.408, 12.856], [8.755, 9.876, 17.082], [9.583, 4.186, 13.72], [0.467, 0.839, 14.126], [9.255, 2.494, 15.77], [7.616, 6.848, 18.03], [0.982, 10.083, 19.676], [6.72, 7.633, 14.598], [10.219, 8.733, 14.731], [10.312, 9.03, 16.505], [1.347, 6.162, 16.696], [5.886, 9.336, 10.432], [2.217, 7.857, 15.989], [3.886, 8.138, 16.827], [2.202, 0.484, 18.427], [7.163, 10.28, 13.548], [0.081, 6.73, 12.647], [3.612, 1.677, 18.045], [2.424, 1.707, 20.234], [0.266, 7.646, 17.775]]}, "structure_after_r2SCAN": {"cell_angstrom": [10.5, 10.5, 29.0], "elements": "O O O O Si O O Si Si Si O O Si O O O O Si Si O O O O O Si Si O Si O O O O O Si Si Si O Si Si Si Si O O O O O O Si O O O O O O O O O O Si Si Si O O Si O O Si O O O Si O O O Hf O O Hf O O O Hf O O Hf O Hf Hf O O O O Hf Hf Hf O O O Hf Hf O O O O O O O Hf Hf Hf Hf O O Hf Hf O O O O Hf O O Hf Hf O Hf O Hf O O O Hf O O O O O O Hf O O O O O O Nb O O Ga O O O O O O Ga O Ga Nb O O Nb Nb Ga O O O O", "tags": "010010111110011101101110100110101000000001110010011010100001000001101110212112121222212221121112211222222211111112221111121121121212121222221211111111111111111111111111", "positions_angstrom": [[6.782, 2.084, 7.329], [0.86, 10.737, 17.098], [2.41, 1.189, 8.126], [6.141, 0.869, 5.09], [0.67, 7.923, 11.579], [6.708, 7.78, 6.358], [4.845, 7.436, 11.83], [8.967, 2.341, 10.82], [10.059, 4.592, 9.46], [6.244, 8.133, 11.391], [2.518, 2.919, 11.957], [4.824, 8.987, 5.21], [7.979, 6.825, 6.776], [5.041, 3.615, 12.477], [4.41, 6.284, 9.688], [10.083, 8.156, 10.33], [10.348, 5.186, 8.011], [2.471, 0.437, 9.552], [8.828, 7.281, 9.734], [9.706, 1.882, 7.732], [1.338, 1.26, 10.337], [6.771, 8.64, 12.842], [9.319, 5.807, 10.183], [5.014, 4.557, 7.526], [5.344, 0.354, 10.761], [10.426, 5.354, 6.396], [1.465, 5.712, 5.944], [1.228, 2.697, 11.044], [2.145, 9.408, 9.152], [2.702, 5.34, 8.222], [0.949, 3.985, 10.077], [10.083, 3.88, 5.839], [8.962, 3.417, 9.633], [9.359, 0.531, 8.566], [7.016, 2.098, 5.716], [4.957, 0.007, 5.818], [5.346, 5.989, 5.268], [6.513, 0.741, 8.186], [1.21, 9.049, 7.85], [5.143, 7.518, 5.878], [9.977, 2.309, 6.185], [7.419, 7.421, 10.547], [8.946, 0.146, 13.056], [10.298, 2.544, 11.814], [9.336, 6.486, 5.9], [7.905, 10.429, 8.205], [6.095, 1.269, 9.658], [2.366, 6.455, 7.095], [0.948, 1.643, 5.85], [3.772, 0.52, 10.495], [7.871, 2.628, 11.912], [7.331, 5.355, 6.965], [0.742, 9.376, 12.313], [8.602, 1.874, 5.376], [4.067, 3.716, 9.953], [1.222, 7.476, 7.64], [6.362, 3.542, 5.316], [3.753, 7.246, 6.741], [2.174, 0.802, 6.53], [3.602, 6.725, 11.069], [5.979, 4.816, 6.246], [10.334, 9.829, 8.125], [5.356, 10.391, 7.415], [4.13, 4.898, 8.843], [1.809, 9.721, 6.502], [2.189, 7.534, 11.039], [3.764, 3.888, 11.582], [3.577, 0.885, 5.71], [9.162, 0.897, 10.133], [3.238, 5.375, 11.86], [10.427, 10.036, 13.558], [8.545, 7.534, 8.096], [7.603, 5.883, 22.07], [5.058, 4.756, 18.753], [2.351, 7.002, 22.367], [2.226, 7.292, 20.173], [8.161, 6.681, 14.231], [9.353, 1.751, 22.368], [9.168, 9.509, 19.627], [7.601, 8.41, 21.878], [3.02, 6.165, 17.534], [4.101, 4.419, 23.467], [4.093, 3.162, 21.884], [5.852, 8.375, 23.83], [2.351, 1.754, 22.368], [5.865, 7.0, 20.317], [5.854, 7.001, 22.362], [4.101, 9.668, 23.465], [2.354, 5.568, 23.897], [0.663, 2.278, 18.434], [8.02, 1.841, 18.15], [0.598, 8.409, 21.881], [7.433, 8.302, 19.694], [0.884, 3.699, 19.778], [4.145, 3.067, 19.634], [5.855, 5.567, 23.89], [0.6, 3.16, 21.886], [4.898, 7.468, 18.175], [9.705, 0.715, 18.591], [5.853, 1.752, 22.367], [9.352, 3.124, 23.838], [2.349, 8.376, 23.836], [5.852, 0.316, 23.893], [2.353, 0.318, 23.894], [4.101, 0.637, 22.075], [7.601, 3.159, 21.883], [1.329, 5.806, 14.976], [7.425, 3.019, 16.412], [7.804, 3.07, 19.753], [9.258, 5.811, 18.381], [6.734, 10.432, 16.975], [7.667, 4.439, 18.06], [6.491, 9.717, 18.791], [0.602, 9.664, 23.466], [7.602, 9.664, 23.464], [9.353, 0.314, 23.895], [7.281, 1.845, 14.247], [3.134, 9.624, 18.18], [2.746, 4.576, 19.92], [9.424, 2.238, 13.903], [9.376, 7.061, 20.094], [7.603, 0.634, 22.076], [3.927, 6.343, 19.59], [6.094, 5.85, 17.301], [9.351, 8.373, 23.833], [0.503, 8.436, 19.804], [5.461, 7.192, 15.747], [7.604, 4.418, 23.463], [5.928, 2.308, 20.179], [9.351, 5.567, 23.892], [0.705, 5.215, 18.266], [0.603, 4.416, 23.47], [9.427, 4.387, 19.87], [5.851, 3.127, 23.835], [4.875, 9.79, 16.202], [0.603, 0.633, 22.075], [0.604, 5.882, 22.077], [2.351, 3.126, 23.84], [9.354, 7.0, 22.364], [4.093, 8.412, 21.881], [9.28, 1.821, 20.302], [4.101, 5.885, 22.076], [6.045, 1.685, 16.583], [7.162, 9.507, 15.141], [5.82, 0.726, 12.286], [9.9, 6.006, 14.266], [9.758, 6.017, 16.293], [6.412, 4.607, 15.821], [6.311, 2.486, 12.836], [8.83, 10.119, 17.042], [9.642, 4.296, 13.736], [0.489, 0.964, 14.067], [9.253, 2.613, 15.77], [7.618, 7.071, 18.014], [1.009, 10.334, 19.632], [6.773, 7.769, 14.616], [10.269, 8.886, 14.703], [10.401, 9.284, 16.464], [1.377, 6.408, 16.714], [5.818, 9.364, 10.438], [2.222, 8.136, 16.021], [3.916, 8.411, 16.824], [2.228, 0.777, 18.398], [7.192, 10.398, 13.548], [0.114, 6.824, 12.624], [3.609, 1.995, 18.02], [2.431, 1.964, 20.214], [0.28, 7.884, 17.753]]}, "run_times": ["melt and quench of 2 cells with the learned potential PET-MAD, 64 runs (168 atoms): 3,096 to 5,842 s each on 4 vCPUs (AMD EPYC, Intel Xeon).", "r²SCAN relaxation, 127 runs (168 atoms): 116 to 860 s each on 16 vCPUs (AMD EPYC, Intel Xeon).", "HSE06 single point, 4 runs (168 atoms): 423 to 811 s each on 16 vCPUs (AMD EPYC, Intel Xeon)."]}